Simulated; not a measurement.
{"series": "Capture at the (+3/+2) level of Ga_In in bixbyite In₂O₃, alone and with a neighbouring defect", "what_changes": "the neighbour", "about": "These values are gathered from the members' own records, and the series may have further members that aren't given here. A pair of members is compared in the methods that have both. The methods disagree on it if two put it in opposite orders, each by more than any stated margin, and it's otherwise too close to tell if one is within that margin. Signs are counted likewise. A percentage is null where the mean size is within the margin. Agreement between methods doesn't show that they're right.", "quantities": [{"quantity": "the level above the valence band, in eV", "methods_and_checks": ["DFT, in supercells of 120 to 224 sites, with the screened hybrid HSE06, r²SCAN with 1/ε∞ of exact exchange (DD-r²SCAN), the middle-range hybrid HISS and plain r²SCAN. Each has its own band edges and its own curves, along the line between the two charges' minima. A small v is a vacancy. HSE06's levels passed their lab check, missing 55 measured ones, mostly in Si, Ge and GaN, by 0.13 eV on average (10% of the gap), while HISS's and r²SCAN's failed it. HSE06's differences within a host missed by 0.14 eV, nearly their own mean size, its only three in oxides were about 0.4 eV too shallow, and no gate oxide or silicon nitride was checked."], "members": [{"member": "C_O–Ga_In", "note": "It lies on site 2 of In's 2 kinds (6 O at a mean 2.19 Å in the crystal). Its own record has further notes. In C_O–Ga_In(+3), C has left its site. In C_O–Ga_In(+2), C has left its site.", "HSE06": 2.27, "DD-r²SCAN": 2.83, "HISS": 2.93}, {"member": "Ga_In–N_O", "note": "It lies on site 2 of In's 2 kinds (6 O at a mean 2.19 Å in the crystal). Its own record has further notes. In Ga_In–N_O(+3), N has left its site. In Ga_In–N_O(+2), N has left its site.", "HSE06": 1.21, "DD-r²SCAN": 1.71, "HISS": 1.7, "r²SCAN": 0.46}, {"member": "Ga_In–Mo_In", "note": "It lies on site 2 of In's 2 kinds (6 O at a mean 2.19 Å in the crystal) and site 2 of In's 2 kinds (6 O at a mean 2.19 Å in the crystal).", "HSE06": 1.66, "DD-r²SCAN": 1.97, "HISS": 1.86, "r²SCAN": 1.11}], "agreement": {"margin": 0.03, "all methods": {"on_each_member's_sign": {"agree": 3, "disagree": 0}, "on_each_pair's_order": {"agree": 3, "disagree": 0}}, "DD-r²SCAN against HSE06": {"on_each_member's_sign": {"agree": 3, "disagree": 0}, "on_each_pair's_order": {"agree": 3, "disagree": 0}, "mean_difference": 0.457, "mean_absolute_difference_as_percent_of_the_mean_size": 26.7, "mean_absolute_difference_in_changes_between_members_as_percent_of_their_mean_size": 23.6}, "HISS against HSE06": {"on_each_member's_sign": {"agree": 3, "disagree": 0}, "on_each_pair's_order": {"agree": 3, "disagree": 0}, "mean_difference": 0.45, "mean_absolute_difference_as_percent_of_the_mean_size": 26.3, "mean_absolute_difference_in_changes_between_members_as_percent_of_their_mean_size": 43.4}, "r²SCAN against HSE06": {"on_each_member's_sign": {"agree": 2, "disagree": 0}, "on_each_pair's_order": {"agree": 1, "disagree": 0}, "mean_difference": -0.65, "mean_absolute_difference_as_percent_of_the_mean_size": 45.3, "mean_absolute_difference_in_changes_between_members_as_percent_of_their_mean_size": 44.4}}}, {"quantity": "the mean of the two charges' relaxation energies, in eV", "methods_and_checks": ["DFT, in supercells of 120 to 224 sites, with the screened hybrid HSE06, r²SCAN with 1/ε∞ of exact exchange (DD-r²SCAN), the middle-range hybrid HISS and plain r²SCAN. Each has its own band edges and its own curves, along the line between the two charges' minima. A small v is a vacancy. These missed their lab check: 20 in HSE06, mostly in GaN, were too large by 0.17 eV on average (53% of their mean), as an offset and not a factor, though changes within a host were good to 28%."], "members": [{"member": "C_O–Ga_In", "note": "It lies on site 2 of In's 2 kinds (6 O at a mean 2.19 Å in the crystal). Its own record has further notes. In C_O–Ga_In(+3), C has left its site. In C_O–Ga_In(+2), C has left its site. HSE06's, DD-r²SCAN's and HISS's rest on an extended curve.", "DD-r²SCAN": 0.62, "HISS": 0.75}, {"member": "Ga_In–N_O", "note": "It lies on site 2 of In's 2 kinds (6 O at a mean 2.19 Å in the crystal). Its own record has further notes. In Ga_In–N_O(+3), N has left its site. In Ga_In–N_O(+2), N has left its site. r²SCAN's rests on an extended curve.", "HSE06": 1.27, "DD-r²SCAN": 1.35, "HISS": 1.42, "r²SCAN": 1.09}, {"member": "Ga_In–Mo_In", "note": "It lies on site 2 of In's 2 kinds (6 O at a mean 2.19 Å in the crystal) and site 2 of In's 2 kinds (6 O at a mean 2.19 Å in the crystal). r²SCAN's rests on an extended curve.", "HSE06": 0.89, "DD-r²SCAN": 0.94, "HISS": 1.02, "r²SCAN": 0.71}]}, {"quantity": "the classical barrier to capturing an electron, in eV, where the level is in the gap and the curves give one under 2.5", "methods_and_checks": ["DFT, in supercells of 120 to 224 sites, with the screened hybrid HSE06, r²SCAN with 1/ε∞ of exact exchange (DD-r²SCAN), the middle-range hybrid HISS and plain r²SCAN. Each has its own band edges and its own curves, along the line between the two charges' minima. A small v is a vacancy. These missed their lab check: half of 16 in HSE06 were 0.12 to 2.3 eV where the measured activation energy is under 0.09, so a high one doesn't show that the real capture is slow."], "members": [{"member": "C_O–Ga_In", "note": "It lies on site 2 of In's 2 kinds (6 O at a mean 2.19 Å in the crystal). Its own record has further notes. In C_O–Ga_In(+3), C has left its site. In C_O–Ga_In(+2), C has left its site. HSE06's, DD-r²SCAN's and HISS's rest on an extended curve.", "HSE06": 0.0, "DD-r²SCAN": 0.01, "HISS": 0.0}, {"member": "Ga_In–N_O", "note": "It lies on site 2 of In's 2 kinds (6 O at a mean 2.19 Å in the crystal). Its own record has further notes. In Ga_In–N_O(+3), N has left its site. In Ga_In–N_O(+2), N has left its site. HSE06's, DD-r²SCAN's, HISS's and r²SCAN's rest on an extended curve.", "HSE06": 0.0, "DD-r²SCAN": 0.05, "HISS": 0.04, "r²SCAN": 0.0}, {"member": "Ga_In–Mo_In", "note": "It lies on site 2 of In's 2 kinds (6 O at a mean 2.19 Å in the crystal) and site 2 of In's 2 kinds (6 O at a mean 2.19 Å in the crystal). HSE06's, DD-r²SCAN's and r²SCAN's rest on an extended curve.", "HSE06": 0.0, "DD-r²SCAN": 0.09, "r²SCAN": 0.01}]}, {"quantity": "the classical barrier to capturing a hole, in eV, where the level is in the gap and the curves give one under 2.5", "methods_and_checks": ["DFT, in supercells of 120 to 224 sites, with the screened hybrid HSE06, r²SCAN with 1/ε∞ of exact exchange (DD-r²SCAN), the middle-range hybrid HISS and plain r²SCAN. Each has its own band edges and its own curves, along the line between the two charges' minima. A small v is a vacancy. These missed their lab check: half of 16 in HSE06 were 0.12 to 2.3 eV where the measured activation energy is under 0.09, so a high one doesn't show that the real capture is slow."], "members": [{"member": "C_O–Ga_In", "note": "It lies on site 2 of In's 2 kinds (6 O at a mean 2.19 Å in the crystal). Its own record has further notes. In C_O–Ga_In(+3), C has left its site. In C_O–Ga_In(+2), C has left its site."}, {"member": "Ga_In–N_O", "note": "It lies on site 2 of In's 2 kinds (6 O at a mean 2.19 Å in the crystal). Its own record has further notes. In Ga_In–N_O(+3), N has left its site. In Ga_In–N_O(+2), N has left its site.", "HSE06": 0.0, "DD-r²SCAN": 0.03, "HISS": 0.01}, {"member": "Ga_In–Mo_In", "note": "It lies on site 2 of In's 2 kinds (6 O at a mean 2.19 Å in the crystal) and site 2 of In's 2 kinds (6 O at a mean 2.19 Å in the crystal).", "r²SCAN": 0.05}]}]}